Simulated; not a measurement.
{"formula": "Cs5BiMo4O16", "space_group": "C2/c", "property": "point defect", "of": {"defect": "Fe on Mo's site", "site_is_one_of": [["Mo", "8f", 0.2094, 0.3122, 0.6386], ["Mo", "8f", 0.2247, 0.0725, 0.6468]]}, "method": {"name": "r²SCAN supercell at one k-point, searched from several starting structures in PBEsol, corrected for its size, and set against HSE06's band edges", "program": "VASP 6.6.1, with our DFT code for the band edges and the permittivity, and pydefect 0.10.1 for the correction", "known_error": "Twenty-nine levels of Ti to Cu, nearly all in tetrahedral semiconductors, were 0.2 eV from measured ones on average, but both in gaps of over 3.5 eV were 0.8 too high; formation energies were 0.5 eV off for Schottky and Frenkel pairs, nearly all in halides, and a like calculation of neutral oxygen vacancies was 0.8 eV off."}, "notes": ["Charges from +2 to −4 were calculated, in a supercell of 104 atoms whose images lie 11.0 Å apart. There, at one mean-value k-point, away from Γ, VASP relaxed 33 defect structures with PBEsol, and then, with r²SCAN, the best at each charge that the defect held. A relaxation stops, often at its first step in the second functional, once it is predicted to gain under 4 meV more in the first or 8 meV in the second, and that gain is counted. One that runs out of steps may have up to 50 meV left. The size correction (after Kumagai and Oba) uses a static permittivity of 7.6 to 14.1 by axis.", "The band edges are HSE06's, by our DFT code, 4.9 eV apart. Aligned by the mean electrostatic potential, HSE06's valence-band top lies 0.55 eV below r²SCAN's, and its conduction-band bottom 0.30 eV above r²SCAN's, whose gap is 4.03 eV with the supercell's settings. These values leave out spin–orbit coupling, which narrows the ground state's gap by 0.45 eV. Unless it is said below, a deep level stays put while those edges move, so its depth changes by that edge's shift.", "Only the nearest neighbours are listed, so longer bonds may be left out.", "The remaining notes are on the crystal's structure and ground state.", "With spin–orbit coupling a gap in r²SCAN is usually too narrow, so it needn't be nearer the real one than the gap without."], "caution": "Some of these results are doubtful; see the notes after them.", "values": {"stable_charges": null, "transition_levels": null, "formation_energy_with_fermi_level_at_valence_band_top_eV": null, "formation_energy_with_fermi_level_in_mid_gap_eV": null}, "structure": {"cell": {"a": 8.393, "b": 25.449, "c": 10.475, "beta": 109.98}, "sites": [["Cs", "4e", 0, 0.0606, 0.25], ["Cs", "8f", 0.1106, 0.4405, 0.9434], ["Cs", "8f", 0.121, 0.1879, 0.948], ["Bi", "4e", 0, 0.3043, 0.25], ["Mo", "8f", 0.2094, 0.3122, 0.6386], ["Mo", "8f", 0.2247, 0.0725, 0.6468], ["O", "8f", 0.0027, 0.0753, 0.5799], ["O", "8f", 0.0268, 0.31, 0.4829], ["O", "8f", 0.1084, 0.1792, 0.4024], ["O", "8f", 0.1918, 0.363, 0.7453], ["O", "8f", 0.1893, 0.3658, 0.2648], ["O", "8f", 0.1996, 0.4388, 0.4862], ["O", "8f", 0.2119, 0.4809, 0.2419], ["O", "8f", 0.2284, 0.2511, 0.727]], "relaxed_in": "r²SCAN", "starting_structure": "a calculated one from the Materials Project"}, "ground_state": {"method": "r²SCAN", "program": "our DFT code", "energy_above_hull_meV_per_atom": 0, "magnetic_order": "none"}, "notes_on_the_results": {"notes": ["The defect's levels aren't settled, since at a charge of −4 the whole cell rearranged. Started from the same rearrangement, the perfect supercell gains nothing that matters in PBEsol, so the rearrangement is the defect's own, and reaches too far for this cell.", "The study goes on without counting those runs of the defect, so none of the numbers below is settled. That leaves no calculated state at a charge of −4, though one there may be stable. It may lie far lower, so any formation energy below may be far too high, and any charge beyond those that were calculated is a guess. As the Fermi level rises through the gap, the defect's charge goes from +2 to +1, then 0, then −1, then −2, then −3. (+2/+1) lies 0.70 eV above the valence-band top and 4.17 eV below the conduction-band bottom. (+1/0) lies 0.90 eV above the valence-band top and 3.97 eV below the conduction-band bottom. (0/−1) lies 2.52 eV above the valence-band top and 2.35 eV below the conduction-band bottom. (−1/−2) lies 3.02 eV above the valence-band top and 1.85 eV below the conduction-band bottom. (−2/−3) lies 3.79 eV above the valence-band top and 1.08 eV below the conduction-band bottom. But one of the defect's orbitals is on the border between those that move with their band edge and those that don't, which leaves its level (+2/+1) unsettled.", "At a charge of −3, with five unpaired electrons and 83% of the atoms' spin on one Fe, it has 4 O at 1.76 to 2.02 Å, where Mo had 4 O at 1.74 to 1.82 Å, and lies 0.4 Å off the site, and 2 O atoms have moved 1.2 to 1.3 Å off their sites. At a charge of −2, with four unpaired electrons and 83% of the atoms' spin on one Fe, it has 4 O at 1.72 to 1.87 Å, where Mo had 4 O at 1.74 to 1.82 Å, and lies 0.3 Å off the site, and one O atom has moved 1.2 Å off its site. At a charge of −1, with three unpaired electrons and 80% of the atoms' spin on one Fe, it has 4 O at 1.65 to 1.83 Å, where Mo had 4 O at 1.74 to 1.82 Å, and lies 0.3 Å off the site, and one O atom has moved 0.8 Å off its site. At a charge of 0, with two unpaired electrons and 74% of the atoms' spin on one Fe, it has 4 O at 1.63 to 1.70 Å, where Mo had 4 O at 1.74 to 1.82 Å. At a charge of +1, with one unpaired electron and 66% of the atoms' spin on one Fe, it has 4 O at 1.61 to 1.66 Å, where Mo had 4 O at 1.74 to 1.82 Å, and lies 0.3 Å off the site, and one O atom has moved 0.9 Å off its site.", "Formation energy, not settled: 2.41 eV with the Fermi level in mid-gap (0.81 eV at the valence-band top and −2.87 eV at the conduction-band bottom), under the conditions of growth that favour the defect most, with chemical potentials, counted from the elements at 0 K, of −2.57 eV for Fe and −5.78 eV for Mo, in equilibrium with O₂ gas at 1000 K and 1 bar, solid Cs₂MoO₄ from the Materials Project, solid Fe₂O₃ from the Materials Project and solid Bi₂MoO₆ from the Materials Project. Where the energy is below zero, the defect would form until it had moved the Fermi level.", "At a charge of −1 the defect can capture a hole from the valence-band top, which frees 2.52 eV. Its luminescence isn't settled, since its levels aren't, so these numbers are only for information. The atoms then move, by 7.0 amu^½ Å in mass-weighted distance, and give 1.21 eV to phonons, so the emission peaks at 1.31 eV. Of that relaxation, 0.32 eV is the correction for the cell's size, mostly for the ions' polarisation beyond it. The motion and its forces are only those within the cell. By the forces that set off that motion, the phonons' mean energy is 57 meV, and so the Huang–Rhys factor is 21. That makes the band 0.62 eV wide at half its height in the cold, and 0.69 eV at 300 K. The two states' parabolas cross 0.36 eV up, which is the classical barrier to capture without light. Any error in HSE06's gap passes into these energies.", "At a charge of −4 at least one starting structure didn't settle, or rearranged the whole cell, and is left out. It didn't settle on every site, so a lower one may have been missed. Where Fe has a partly filled d or f shell, its levels are less sure, since r²SCAN misplaces such a shell.", "These further numbers aren't settled. A state at a charge of −4 isn't counted, since the whole cell rearranged. If it is counted, then by r²SCAN's own states, at +2, +1, 0, −1, −2, −3 and −4, the uncounted state at a charge of −4 misses being stable by 1.11 eV.", "The remaining notes are on the crystal's structure and ground state.", "The ground state's band edges weren't searched for again with spin–orbit coupling, so its gap with that may be too wide.", "Without spin–orbit coupling, a wide gap in r²SCAN of an oxide of Bi is typically within about 10% of the measured edge of absorption."]}, "run_times": {"this_property": ["Our DFT code, r²SCAN single point (52 atoms, 10 k-points): 12 s on 16 vCPUs (AMD EPYC).", "Our DFT code, HSE06 single point with band energies (52 atoms, 6 k-points, bands at 1 k-point): 6.3 min on 32 vCPUs (Intel Xeon).", "Our DFT code, r²SCAN single point with band energies (52 atoms, 20 k-points, bands at 4 k-points): 53 s on 16 vCPUs (Intel Xeon).", "Our DFT code, r²SCAN DFPT Γ-point phonons, permittivity and Born charges with their ground state (52 atoms, 10 k-points, further k-points of its own for the field's response): 4.5 min on 16 vCPUs (AMD EPYC).", "pydefect, finite-size charge corrections, 38 runs: 2 to 3 s each on 4 vCPUs, summing to 99 s.", "Its runs, timed or not, include those on the perfect crystal, and any on an element, but not those behind its hull of competing phases."]}}